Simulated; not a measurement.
{"material": "amorphous Zr₅₆Hf₂₃La₁₃Si₈ oxide", "nominal_atomic_percent": {"Hf": 7.84, "La": 4.43, "O": 65.93, "Si": 2.73, "Zr": 19.08}, "how_its_cells_were_made": "The learned potential PET-MAD-S 1.6 cooled 6 melts of about 101 atoms (starting temperature 4000 to 4300 K) at 88 to 94 K/ps, with its pressure corrected to DFT's, to 45% of their starting temperature, and then to 300 K in a few ps. VASP, in r²SCAN+rVV10 without spin, then relaxed each glass's atoms and volume at 0 K. Springs kept the hot anions from pairing. So fast a quench leaves more disorder than a real glass has, and the composition may really crystallise or unmix.", "cell": "Number 6 of 6. One cell's values scatter about the glass's.", "atoms_in_the_cell": {"Hf": 8, "La": 4, "O": 66, "Si": 3, "Zr": 19}, "structure": {"method": "A learned potential's quench, last relaxed in r²SCAN+rVV10 by our DFT code.", "cubic_cell_side_angstrom": 10.986, "positions_angstrom": {"Hf": [[6.97, 6.21, 7.9], [10.51, 7.7, 10.33], [2.05, 10.61, 7.48], [6.67, 2.0, 4.11], [0.62, 4.98, 9.25], [3.75, 3.49, 4.08], [7.93, 0.7, 7.23], [5.69, 6.86, 0.36]], "La": [[9.41, 5.36, 1.83], [10.93, 0.95, 9.73], [9.98, 0.82, 3.33], [5.75, 10.17, 2.23]], "O": [[7.77, 8.88, 3.02], [10.24, 9.55, 2.44], [1.21, 8.22, 0.11], [3.57, 0.66, 8.41], [6.21, 7.6, 6.69], [10.61, 2.5, 5.01], [4.0, 2.95, 0.63], [2.59, 2.06, 2.95], [8.12, 1.22, 5.26], [10.31, 3.32, 9.54], [5.02, 0.92, 3.72], [3.43, 10.41, 5.94], [2.08, 4.32, 10.38], [7.7, 6.39, 4.3], [9.84, 0.02, 7.57], [3.63, 7.69, 5.96], [4.94, 2.71, 9.09], [5.88, 0.55, 6.88], [8.69, 4.23, 6.07], [1.06, 10.57, 4.05], [6.95, 5.31, 1.4], [0.66, 6.78, 5.54], [1.27, 10.13, 9.28], [9.66, 8.86, 5.08], [4.57, 5.58, 4.37], [5.66, 3.49, 2.81], [0.3, 4.42, 7.29], [7.89, 3.2, 10.63], [8.22, 2.48, 8.09], [9.07, 7.67, 0.88], [8.38, 3.38, 3.55], [3.83, 10.38, 0.2], [5.43, 3.05, 5.43], [5.34, 5.17, 7.81], [8.68, 7.15, 6.84], [0.05, 6.99, 8.37], [6.17, 8.79, 0.41], [10.32, 4.95, 4.4], [3.16, 8.82, 8.15], [5.72, 9.05, 4.72], [7.82, 9.64, 6.78], [2.93, 4.66, 2.52], [2.39, 5.94, 8.4], [9.26, 8.85, 9.24], [1.95, 1.6, 10.89], [9.91, 1.4, 0.99], [5.92, 1.34, 0.43], [6.89, 7.13, 9.62], [0.43, 4.2, 2.07], [2.11, 4.34, 4.97], [5.24, 4.99, 10.56], [1.04, 1.35, 7.51], [7.57, 0.98, 2.51], [3.65, 9.59, 3.13], [2.93, 3.42, 7.63], [0.88, 9.12, 6.63], [5.68, 9.56, 8.72], [10.78, 6.93, 2.88], [8.56, 5.05, 8.63], [10.53, 5.77, 10.73], [8.29, 10.07, 0.73], [7.9, 0.29, 9.51], [3.92, 7.27, 10.64], [3.05, 1.96, 5.51], [5.36, 7.14, 2.43], [2.17, 7.42, 3.56]], "Si": [[9.43, 3.62, 4.77], [8.7, 3.54, 9.19], [8.85, 8.98, 1.83]], "Zr": [[3.01, 0.27, 4.07], [9.83, 9.07, 7.23], [7.6, 8.26, 5.12], [1.37, 2.94, 6.35], [1.27, 5.53, 3.51], [4.09, 7.73, 4.0], [8.01, 1.11, 0.42], [6.25, 5.47, 3.37], [4.57, 2.08, 7.16], [0.37, 8.55, 3.98], [10.02, 5.74, 6.4], [2.05, 3.23, 1.23], [2.88, 8.91, 10.25], [3.87, 4.64, 9.03], [5.05, 9.33, 6.86], [7.28, 9.28, 9.8], [5.92, 3.49, 0.66], [3.94, 1.24, 10.38], [2.02, 7.36, 7.05]]}}, "density": {"method": "The volume that VASP's r²SCAN+rVV10 gave after the learned potential's quench.", "known_error": "It was 4% from the measured density (root mean square) in 45 oxide glasses and dense films.", "g_per_cm3": 6.08}, "thermal_conductivity": {"method": "Calculated by the harmonic theory of Allen and Feldman, in r²SCAN+rVV10 without spin, by our plane-wave PAW DFT code. That relaxed the cell's atoms again at its volume, to 0.003 eV/Å, and found its force constants by perturbation theory, at 500 eV and Γ. They were interpolated to 4×4×4 wavevectors, with the long-ranged forces of the Born charges. A mode's diffusivity sums its couplings to the others by the heat flux, and we gave that sum's delta function a Gaussian's standard deviation of 1.1 meV, which is four spacings of the lower half of the modes. The modes have Bose–Einstein statistics, and the structure is frozen at every temperature. Anharmonicity, the long free paths of sound waves, any electrons' heat and a film's interfaces are left out.", "known_error": "It usually reads low, and it failed its check on films. For about 55 bulk oxide glasses at room temperature, it gave a median 0.8 of the measured value, and 0.65 to 1.1 for eight in ten. About a quarter of those were measured as diffusivities, which we multiplied by our own heat capacities. For 19 oxide and nitride films the median was 0.8 too, but that range was 0.5 to 1.6, and it predicted the changes between one laboratory's films no better than assuming none. In–Zn and In–Ga–Zn oxides read 0.45 to 0.75, and no oxide of Hf or Zr could be checked. Other temperatures are nearly unchecked, and the cold values can be much lower still, as Si₃N₄'s was at 100 K.", "at_300_k_w_per_m_k": 0.834, "along_x_y_and_z_at_300_k_w_per_m_k": [0.883, 0.857, 0.763], "by_temperature_w_per_m_k": {"100 K": 0.413, "150 K": 0.577, "200 K": 0.695, "250 K": 0.777, "300 K": 0.834, "400 K": 0.905, "500 K": 0.944, "600 K": 0.968}}, "dielectric_response": {"method": "Perturbation theory in r²SCAN+rVV10 by our DFT code, on a shifted 2×2×2 mesh, with the ions' part from the harmonic modes at Γ. One soft mode can dominate that part in a cell.", "known_error": "These weren't themselves checked against measurements. In 356 oxide cells both constants were a median 2% above those of a method in VASP, whose static constant erred by about 25% against measured oxides. That one was 1.6 to 1.8 times too high for five of nine films with much La or Zr, and only 0.4 to 0.6 of the four highest measured constants, those of Nb₂O₅, SrTa₂O₆, LaLuO₃ and a bismuth borate.", "electronic_dielectric_constant": 4.24, "static_dielectric_constant": 19.9, "mean_born_charges_e": {"Hf": 4.91, "La": 4.38, "O": -2.48, "Si": 3.52, "Zr": 5.08}}, "run_times": ["r²SCAN+rVV10 relaxation, perturbation theory with a field and Allen–Feldman sums in our DFT code (100 atoms): 615 s on 16 vCPUs (AMD EPYC)."]}